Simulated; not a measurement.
{"material": "amorphous Ti₆₅Nb₃₅ oxide", "family": "optical oxide films and glasses", "design": {"base": "Nb", "second": "Ti", "second_percent": 65, "third": null, "third_percent": 0, "fourth": null, "fourth_percent": 0}, "nominal_atomic_percent": {"Nb": 11.02, "O": 68.5, "Ti": 20.47}, "method": "One cell of this glass, which learned potentials quenched from the melt and DFT then relaxed. One cell's values scatter about the glass's. Springs kept the hot anions from pairing. So fast a quench leaves more disorder than a real glass has, and the composition may really crystallise or unmix. VASP then calculated the cells in r²SCAN+rVV10 at one k-point, without spin. A cell counts as relaxed if no force is over 0.15 eV/Å. A learned potential proposes how the ions follow a strain or a field, and directions in which it slides are pinned. That can leave one cell's modulus a fifth too high. The moduli are Voigt's averages, an upper bound. Neighbours are counted within 1.32 times the cation's usual distance to its three nearest anions, and their means are over the cations. The mean bond length averages each kind of bond's median. The formation energy is from the elements' crystals and molecules, whose runs had their own cutoff and k-meshes, with no correction. The electrons' responses are plain r²SCAN's. The spectrum is of independent electrons on a finer mesh, with the empty bands raised by HSE06's shift. Tauc's line is fitted where α is 30,000 to 200,000 per cm, and no gap is given where it ends well below the cells' lowest transitions. The index is at 633 nm, from ε∞ in a finite field, with that spectrum's dispersion.", "check_against_measurements": {"summary": "Against measurements on dense films and bulk glasses of oxides and oxynitrides, this method's mean error, and its root-mean-square error in a change, were: density 1% low and 5% (45 cases); Young's modulus 18% low and 21% (29 cases); index 1% high and 3% (34 cases); dielectric constant κ 3% low and 37% (76 cases); Tauc gap 13% low and 23% (31 cases, and 1 with no value). Over amorphous materials of all sorts, they were 1% high and 2% for 50 bond lengths, and 1% high and 13% for 53 coordination numbers. No formation energy or thermal conductivity was compared.", "properties": {"density": {"bar": "met", "least_change_taken_as_resolved": "12%"}, "Young's modulus": {"bar": "missed, with an error in a change of 21% (23% among films), against a bar of 11% and 64% for predicting no change", "least_change_taken_as_resolved": "26%"}, "refractive index": {"bar": "missed, with an error in a change of 4.1% among films, against a bar of 3.5% and 19% for predicting no change", "least_change_taken_as_resolved": "7%"}, "dielectric constant κ": {"bar": "missed, with an error in a change of 37% (45% among films), against a bar of 15% and 90% for predicting no change", "least_change_taken_as_resolved": "57%"}, "Tauc gap": {"bar": "missed, with an error in a change of 23%, against a bar of 9% and 39% for predicting no change", "least_change_taken_as_resolved": "26%"}, "mean bond length": {"bar": "missed, with an error in a change of 2.7% among films, against a bar of 2% and 22% for predicting no change", "least_change_taken_as_resolved": "4%"}, "mean coordination number": {"bar": "missed, with an error in a change of 13% (15% among films), against a bar of 10% and 69% for predicting no change", "least_change_taken_as_resolved": "17%"}}}, "atoms_in_the_cell": {"Nb": 10, "O": 67, "Ti": 21}, "density_g_per_cm3": 4.192, "youngs_modulus_gpa": 101.611, "mean_coordination": 5.581, "mean_bond_length_angstrom": 1.948, "formation_energy_ev_per_atom": -3.127, "static_dielectric_constant": 26.056, "refractive_index": 2.346, "tauc_gap_ev": 4.165, "bulk_modulus_gpa": 80.09, "shear_modulus_gpa": 39.429, "electronic_dielectric_constant": 5.189, "hse06_gap_between_levels_at_gamma_ev": 4.285, "failures": [], "structure_from_the_learned_potential": {"cubic_cell_side_angstrom": 10.604, "positions_angstrom": {"Nb": [[5.086, 9.061, 3.99], [2.812, 6.662, 4.104], [1.591, 9.111, 6.059], [8.083, 9.9, 2.614], [9.298, 2.568, 5.952], [9.139, 6.961, 0.652], [4.784, 8.929, 7.327], [10.031, 1.938, 2.287], [6.677, 2.971, 7.963], [6.96, 9.055, 10.23]], "O": [[2.705, 5.789, 2.446], [6.872, 8.205, 3.27], [8.642, 3.931, 7.065], [6.102, 3.693, 0.475], [6.434, 9.854, 1.19], [7.592, 10.42, 9.182], [10.072, 10.505, 2.313], [8.359, 8.422, 6.939], [4.978, 6.79, 7.343], [8.401, 2.585, 9.273], [4.459, 0.13, 7.512], [0.072, 2.212, 0.609], [6.29, 4.668, 3.185], [2.373, 0.201, 6.046], [3.317, 3.114, 1.552], [7.109, 4.751, 8.846], [2.252, 5.356, 7.905], [4.966, 5.692, 1.37], [2.272, 0.027, 9.066], [0.785, 9.5, 4.479], [9.674, 4.469, 4.735], [1.444, 5.125, 0.381], [3.144, 2.484, 7.422], [7.665, 1.595, 7.023], [8.264, 6.138, 2.469], [2.782, 7.266, 10.223], [9.996, 6.007, 7.603], [6.497, 10.485, 3.804], [4.132, 5.621, 5.001], [4.536, 5.382, 9.408], [1.542, 7.161, 5.639], [9.095, 5.277, 10.454], [4.03, 10.283, 3.066], [4.669, 7.37, 3.217], [8.19, 7.643, 9.402], [4.018, 0.805, 0.29], [1.372, 9.195, 0.809], [1.865, 0.852, 2.347], [5.736, 3.93, 6.648], [8.747, 9.413, 4.29], [7.037, 6.288, 5.184], [6.832, 6.949, 0.621], [0.188, 3.649, 8.959], [5.445, 8.686, 9.11], [10.4, 1.974, 4.358], [0.393, 8.94, 7.567], [0.044, 6.918, 1.698], [1.502, 5.162, 4.537], [7.771, 2.834, 4.66], [10.059, 1.267, 7.109], [10.168, 0.032, 9.613], [0.89, 3.359, 2.584], [0.68, 3.516, 6.368], [2.827, 2.551, 4.612], [5.378, 2.136, 8.87], [5.296, 1.531, 5.33], [8.872, 3.512, 2.264], [2.454, 2.772, 9.682], [3.571, 8.578, 5.211], [2.116, 8.075, 2.863], [5.287, 2.133, 2.666], [10.548, 7.76, 9.818], [8.619, 8.829, 1.031], [8.072, 1.221, 2.541], [9.6, 7.018, 5.059], [6.01, 8.879, 5.786], [3.01, 8.332, 7.708]], "Ti": [[3.686, 1.202, 1.963], [1.197, 9.786, 2.582], [3.54, 1.295, 9.142], [6.057, 5.365, 10.272], [0.928, 9.5, 9.658], [5.037, 3.909, 1.859], [8.956, 0.974, 8.588], [1.6, 3.451, 0.705], [8.003, 7.999, 5.254], [6.468, 1.686, 3.978], [0.057, 5.818, 5.734], [6.301, 6.509, 2.471], [3.37, 6.583, 8.656], [1.855, 6.891, 1.202], [3.59, 1.533, 5.952], [9.59, 7.703, 8.147], [9.179, 4.371, 8.861], [1.734, 3.638, 7.995], [1.238, 3.343, 4.404], [8.249, 4.565, 3.505], [5.58, 5.649, 6.067]]}}, "structure_relaxed_by_dft": {"cubic_cell_side_angstrom": 10.599, "positions_angstrom": {"Nb": [[5.089, 9.073, 3.994], [2.814, 6.641, 4.089], [1.607, 9.107, 6.071], [8.081, 9.902, 2.611], [9.293, 2.568, 5.963], [9.131, 6.962, 0.664], [4.801, 8.93, 7.303], [10.028, 1.928, 2.293], [6.682, 2.955, 7.961], [6.943, 9.038, 10.222]], "O": [[2.679, 5.745, 2.452], [6.878, 8.212, 3.277], [8.641, 3.933, 7.074], [6.036, 3.676, 0.471], [6.436, 9.851, 1.191], [7.58, 10.4, 9.168], [10.067, 10.498, 2.322], [8.361, 8.429, 6.945], [4.967, 6.798, 7.296], [8.409, 2.557, 9.264], [4.436, 0.122, 7.523], [0.066, 2.194, 0.604], [6.288, 4.691, 3.174], [2.35, 0.22, 6.057], [3.289, 3.113, 1.55], [7.11, 4.712, 8.872], [2.246, 5.361, 7.883], [4.947, 5.707, 1.363], [2.253, 0.041, 9.055], [0.81, 9.473, 4.476], [9.671, 4.462, 4.751], [1.423, 5.136, 0.364], [3.142, 2.488, 7.407], [7.674, 1.581, 6.998], [8.255, 6.156, 2.472], [2.771, 7.276, 10.215], [10.0, 5.995, 7.608], [6.499, 10.495, 3.786], [4.129, 5.58, 4.973], [4.54, 5.419, 9.383], [1.572, 7.157, 5.634], [9.1, 5.279, 10.456], [4.02, 10.291, 3.078], [4.67, 7.368, 3.233], [8.198, 7.647, 9.409], [3.992, 0.807, 0.299], [1.379, 9.203, 0.808], [1.84, 0.861, 2.362], [5.757, 3.923, 6.642], [8.753, 9.419, 4.293], [7.032, 6.291, 5.172], [6.827, 6.955, 0.619], [0.203, 3.644, 8.981], [5.436, 8.64, 9.092], [10.393, 1.977, 4.352], [0.394, 8.924, 7.568], [0.053, 6.935, 1.715], [1.493, 5.15, 4.541], [7.762, 2.844, 4.663], [10.084, 1.27, 7.118], [10.16, 10.593, 9.611], [0.892, 3.366, 2.569], [0.673, 3.511, 6.364], [2.838, 2.544, 4.57], [5.383, 2.124, 8.866], [5.294, 1.504, 5.345], [8.881, 3.528, 2.28], [2.476, 2.79, 9.672], [3.606, 8.611, 5.247], [2.154, 8.064, 2.847], [5.258, 2.157, 2.689], [10.56, 7.735, 9.815], [8.623, 8.827, 1.038], [8.07, 1.233, 2.527], [9.611, 7.013, 5.06], [6.037, 8.911, 5.774], [3.003, 8.332, 7.707]], "Ti": [[3.662, 1.216, 1.976], [1.208, 9.771, 2.58], [3.543, 1.294, 9.138], [6.039, 5.366, 10.275], [0.946, 9.475, 9.643], [4.991, 3.929, 1.865], [8.966, 0.943, 8.576], [1.572, 3.452, 0.684], [8.02, 8.0, 5.255], [6.454, 1.7, 3.984], [0.077, 5.81, 5.745], [6.294, 6.517, 2.472], [3.344, 6.606, 8.636], [1.848, 6.885, 1.198], [3.576, 1.539, 5.937], [9.593, 7.697, 8.146], [9.174, 4.349, 8.878], [1.734, 3.635, 7.993], [1.238, 3.328, 4.387], [8.253, 4.576, 3.517], [5.575, 5.639, 6.044]]}}, "run_times": ["melt and quench on the learned potential PET-MAD-S 1.6 (with VASP's single points, to correct its pressure), 6 runs (98 to 102 atoms): 5,033 to 8,087 s each on 4 vCPUs (AMD EPYC).", "r²SCAN+rVV10 relaxation in VASP, 6 runs (98 to 102 atoms): 756 to 7,701 s each on 16 vCPUs (AMD EPYC).", "r²SCAN response to a field in VASP, 4 runs (98 to 102 atoms): 1,567 to 8,164 s each on 16 vCPUs (AMD EPYC, Intel Xeon).", "r²SCAN+rVV10 force constants in VASP, 4 runs (98 to 102 atoms): 1,047 to 1,308 s each on 16 vCPUs (AMD EPYC).", "r²SCAN+rVV10 elastic constants in VASP, 6 runs (98 to 102 atoms): 1,153 to 2,201 s each on 16 vCPUs (AMD EPYC, Intel Xeon).", "HSE06 levels in VASP, 4 runs (98 to 102 atoms): 237 to 307 s each on 16 vCPUs (AMD EPYC, Intel Xeon).", "r²SCAN optical spectrum in VASP, 4 runs (98 to 102 atoms): 541 to 1,094 s each on 16 vCPUs (AMD EPYC, Intel Xeon)."]}